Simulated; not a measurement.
{"formula": "Y3Rh2In3", "space_group": "P-62m", "property": "orbital make-up of the electronic states", "method": {"name": "r²SCAN, with Löwdin's projections of the states", "program": "our DFT code", "known_error": "In our tests on 61 crystals, our DFT code and VASP agreed within 0.05 eV on a centre and 1 point on a share nine times in ten, but another choice of orbitals often changes a share by 10 to 60% of itself, and typically moves a centre by 0.1 eV, or by 0.3 for an early metal's d and 0.7 for a metal's p."}, "notes": ["Our DFT code projects the states on free atoms' orbitals, made orthogonal by Löwdin's method, and our own script averages over energy, so counts and shares are approximate.", "A shell's centre is the mean energy of the middle 80% of its filled states, over all its element's atoms, and its marks are the means around their 10% and 90% points. Its count includes its share of the bonds, so a formally empty shell has one too.", "Energies are from the Fermi level, and states are counted down to −12 eV, or −17 for Y 4d, In 5s and In 5p. A shell may have gaps between its marks, so its centre is a mean and needn't be a level. Weight in a distant band can pull a mark far out, and the centre too.", "Densities of states are of both spins, and are converged to about 5%, except beside narrow peaks and in dips. Those at the Fermi level are averaged over about 0.1 eV, so beside a steep edge they take in its tail.", "The rest of the states lies in shells that aren't named, such as most elements' outer s, or in no orbital, as between the atoms. Most metals' empty p shells aren't projected on, so their neighbours' counts and shares take in part of that weight.", "The d shell of Y is wide enough to take in part of the neighbours' states, so its weight in the filled states and at the Fermi level can be too high.", "These states are calculated without spin–orbit coupling, which would split In 5p."], "structure": {"cell": {"a": 7.527, "c": 3.714}, "sites": [["Y", "3f", 0.4194, 0, 0], ["Rh", "2d", "1/3", "2/3", 0.5], ["In", "3g", 0.7637, 0, 0.5]], "relaxed_in": "r²SCAN", "starting_structure": "a calculated one from the Alexandria database"}, "values": {"filled_shells": {"Y 4d": {"electrons_per_atom": 2.0, "centre_eV": -2.2, "lower_mark_eV": -5.1, "upper_mark_eV": -0.4}, "Rh 4d": {"electrons_per_atom": 8.5, "centre_eV": -2.18, "lower_mark_eV": -3.1, "upper_mark_eV": -1.0}, "In 5s": {"electrons_per_atom": 1.1, "centre_eV": -5.75, "lower_mark_eV": -7.7, "upper_mark_eV": -2.1}, "In 5p": {"electrons_per_atom": 2.1, "centre_eV": -2.32, "lower_mark_eV": -5.6, "upper_mark_eV": -0.4}}, "states_at_the_fermi_level_per_eV_per_atom": 0.55, "mean_states_per_eV_per_atom_in_ranges_from_the_fermi_level": {"−1.5 to 0 eV": 0.69, "−0.3 to 0 eV": 0.54, "0 to 0.3 eV": 0.53, "0 to 1.5 eV": 0.48}, "shares_at_the_fermi_level_percent": {"In 5p": 39, "Y 4d": 35, "Rh 4d": 17, "In 5s": 2, "the rest": 8}, "states_at_the_fermi_level_per_eV_per_atom_of_its_element": {"Y 4d": 0.51, "Rh 4d": 0.37, "In 5s": 0.032, "In 5p": 0.57}}, "ground_state": {"method": "r²SCAN", "program": "our DFT code", "energy_above_hull_meV_per_atom": 42, "magnetic_order": "none"}, "notes_on_the_results": {"notes": ["Within 1.5 eV of the Fermi level the density of states, per eV and atom and averaged over about 0.1 eV, is highest (0.93) at −0.55 eV. Within 1.5 eV of the Fermi level it is lowest (0.36) at +1.10 eV."]}, "run_times": {"this_property": ["Our DFT code, r²SCAN single point with density of states (8 atoms, 360 k-points, 1,800-point k-mesh for the density of states): 68 s on 4 vCPUs (AMD EPYC)."]}}